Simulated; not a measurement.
{"formula": "EuGe2I6", "space_group": "C2/m", "property": "relaxed structure and formation energy", "method": {"name": "r²SCAN+rVV10", "program": "our DFT code", "known_error": "On layered crystals in our tests, it missed measured formation enthalpies by 0.08 eV per atom and volumes by 1.9% on average. Its competing phases and elements may have used any of our builds. Put on one zero, their energies agreed within 0.13 meV per atom in nine of ten, but about one magnetic run in fifty ended in another state."}, "notes": ["A learned potential took the relaxation's first steps, and DFT finished it. No distortion of lower symmetry was looked for, except any that an order of spins or orbitals brings, so the crystal may be unstable against one.", "The values with spin–orbit coupling rest on a further run, with no atom moved and the spins started along c. All the others leave it out. In our tests on six compounds, our DFT code and VASP differed by 0.01 eV per atom on average in the coupling's effect on the formation energy.", "The hull is built from a list of measured and predicted phases of these elements, in the same method. Most of those were relaxed by a learned potential and then loosely by DFT, which in a few left the potential's cell as it was.", "A label such as I1 counts that element's sites, in the structure's order.", "Our list of phases has no other structure of this formula, so none was compared.", "r²SCAN can make the volume of a compound of divalent Eu 5% too small.", "Its two gaps alone don't show whether spin–orbit coupling has inverted the bands.", "With spin–orbit coupling a gap in r²SCAN+rVV10 is usually too narrow, unless the bands are inverted, so it needn't be nearer the real one than the gap without.", "r²SCAN+rVV10 can choose the wrong magnetic order, or give one to a crystal that really has none."], "caution": "Some of these results are doubtful; see the notes after them.", "structure": {"cell": {"a": 18.599, "b": 4.348, "c": 8.746, "beta": 101.82}, "sites": [["Eu", "2a", 0, 0, 0], ["Ge", "4i", 0.33, 0, 0.66], ["I", "4i", 0.1766, 0, 0.1026], ["I", "4i", 0.1671, 0, 0.5792], ["I", "4i", 0.4978, 0, 0.732]], "relaxed_in": "r²SCAN+rVV10", "before_relaxation": {"source": "a guess, made by putting other elements into another crystal's structure, and relaxing or resizing it with learned potentials", "space_group": "C2/m", "cell": {"a": 19.969, "b": 4.431, "c": 9.188, "beta": 105.98}, "sites": [["Eu", "2a", 0, 0, 0], ["Ge", "4i", 0.3276, 0, 0.6574], ["I", "4i", 0.1696, 0, 0.1147], ["I", "4i", 0.1741, 0, 0.5716], ["I", "4i", 0.4889, 0, 0.7419]]}}, "values": {"formation_energy_eV_per_atom": -0.807, "energy_above_hull_meV_per_atom": 17, "cohesive_energy_eV_per_atom": 2.94, "band_gap_eV": 0.43, "gap_is_direct": true, "least_direct_gap_eV": 0.43, "density_g_per_cm3": 5.08, "volume_Å3_per_atom": 38.46, "magnetic_order": "ferromagnetic", "kind_of_order_is_decided_in_this_method": false, "net_moment_μB_per_formula_unit": 7.0, "formation_energy_with_spin_orbit_eV_per_atom": -0.791, "band_gap_with_spin_orbit_eV": 0.25, "dimensions_of_bonding": 2, "is_polar": false, "nearest_neighbours_Å": {"Ge–I": 2.97, "Eu–I": 3.19}, "neighbours": {"Eu": "6 I (4 at 3.19 and 2 at 3.22 Å) [EuI₆ octahedron, angles 86 to 94°]", "Ge": "6 I (1 at 2.97, 4 at 3.03 and 1 at 3.06 Å) [GeI₆ octahedron]", "I1": "2 Ge at 3.03 Å and 1 Eu at 3.22 Å", "I2": "3 Ge (1 at 2.97 and 2 at 3.03 Å)", "I3": "1 Ge at 3.06 Å and 2 Eu at 3.19 Å"}, "lowest_mixture_of_other_formulas": [{"formula": "GeI2", "space_group": "P-3m1", "share_of_atoms": 0.667, "formation_energy_eV_per_atom": -0.309}, {"formula": "EuI2", "space_group": "Pnma", "share_of_atoms": 0.333, "formation_energy_eV_per_atom": -1.856, "structure_is_from": "the Materials Project"}], "energy_above_that_mixture_meV_per_atom": 17}, "notes_on_the_results": {"notes": ["Through its 6 I, Eu shares edges with 2 Eu and 4 Ge. Through its 6 I, Ge shares edges with 2 Eu and 4 Ge.", "The strongest bonds, judged by their lengths, form layers, and the shortest contact between those is I–I at 4.08 Å.", "The formation energy is relative to distorted bcc Eu (antiferromagnetic in r²SCAN+rVV10), diamond Ge and solid I₂.", "The magnetic order is undecided, since the lowest states are too close to rank with confidence.", "The band gap is direct, at the zone-boundary point k = (0, 0, 0.5). Both edges of the gap belong to the majority spin. r²SCAN puts europium's filled 4f states too high, so the real gap may be much wider than r²SCAN's. Here k is in the reciprocal axes of the conventional cell."]}, "run_times": {"relaxation_and_ground_state": ["The learned potential PET-OMat, first guess at the structure, which DFT may not use (9 atoms): 8 s on 4 vCPUs (Intel Xeon).", "Our DFT code, r²SCAN+rVV10 single point (9 atoms, 24 k-points, spin-polarised): 25 s on 4 vCPUs (Intel Xeon).", "Our DFT code, r²SCAN+rVV10 single point, 16 runs (spin-polarised): from 10 s (9 atoms, 60 k-points, light settings) to 78 s (36 atoms, 20 k-points, light settings) on 16 vCPUs (Intel Xeon), summing to 6.0 min.", "Our DFT code, r²SCAN+rVV10 relaxation, 4 runs (spin-polarised): from 14 s (9 atoms, 60 k-points, 2 steps) to 40 s (9 atoms, 60 k-points, 9 steps) on 16 vCPUs (Intel Xeon), summing to 1.8 min.", "Our DFT code, r²SCAN+rVV10 single point with band energies, 3 runs (9 atoms, spin-polarised): from 15 s (120 k-points, bands at 5 k-points) to 52 s (120 k-points, bands at 113 k-points) on 16 vCPUs (Intel Xeon), summing to 82 s.", "Our DFT code, r²SCAN+rVV10+SOC single point with band energies, 2 runs (9 atoms, 36 k-points): 24 s (bands at 11 k-points) and 53 s (with a search for the band edges over many further k-points) on 16 vCPUs (Intel Xeon).", "Together these used 2.8 vCPU-hours."]}}